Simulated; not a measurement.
{"formula": "TbPd2Sn", "space_group": "Fm-3m", "property": "phonon-limited electrical resistivity", "method": {"name": "Harmonic phonons and their coupling to the electrons by linear response in r²SCAN, without spin–orbit coupling, and then the Boltzmann equation, whose result our own script scales to the converged plasma energy", "program": "our DFT code", "known_error": "In our tests it gave 0.35 to 1.6 times the measured resistivities of 37 compounds, and typically 0.85 times, but no crystal in those tests has 4f moments."}, "notes": ["The mesh of phonons stands for a supercell 14 Å wide. The electrons' smearing of 0.4 eV, with which the phonons were calculated, can hide a weak charge-density wave. For the sums over the Fermi surface, the phonons and their coupling were interpolated onto a much denser mesh.", "In our tests on 20 superconductors, λ in r²SCAN was typically 1.5 times the value inferred from experiment.", "The remaining notes are on the crystal's structure and ground state.", "A real form can lie above another if it is made at high pressure or temperature. DFT can also misrank two forms, as r²SCAN puts rutile above anatase, and hcp Co above bcc.", "Tb is calculated as trivalent, with its 4f electrons held in the core, so their moment and levels are left out. Its PAW file is pslibrary's, regenerated with an added f projector that was set by agreement with VASP.", "The ground state's values with spin–orbit coupling are our DFT code's without it, plus the changes that VASP finds in r²SCAN, since our DFT code can't add it with our PAW files that hold 4f electrons in the core."], "caution": "Some of these results are doubtful; see the notes after them.", "values": {"resistivity_300K_microohm_cm": 120, "resistivity_rise_300K_percent_per_K": 0.34, "resistivity_77K_microohm_cm": 29, "resistivity_of_8nm_wire_along_best_of_three_axes_300K_microohm_cm": 140, "current_weighted_mean_free_path_300K_nm": 1.9, "drude_lifetime_300K_fs": 2.1, "electronic_thermal_conductivity_by_wiedemann_franz_300K_W_per_m_K": 6.3, "plasma_energy_eV": 4.4, "root_mean_square_fermi_speed_1e6_m_per_s": 0.55, "states_of_both_spins_at_fermi_level_per_eV_per_atom": 0.48, "electron_phonon_coupling_lambda": 2.08, "transport_electron_phonon_coupling": 2.26, "phonon_energy_below_which_half_of_the_transport_coupling_lies_meV": 3.0, "phonon_energy_below_which_half_of_the_resistivity_at_77K_lies_meV": 3.0}, "structure": {"cell": {"a": 6.756}, "sites": [["Tb", "4a", 0, 0, 0], ["Pd", "8c", 0.25, 0.25, 0.25], ["Sn", "4b", 0.5, 0.5, 0.5]], "relaxed_in": "r²SCAN", "starting_structure": "a measured one from the Crystallography Open Database"}, "ground_state": {"method": "r²SCAN", "program": "our DFT code", "energy_above_hull_meV_per_atom": 22, "magnetic_order_without_4f_moments": "none"}, "notes_on_the_results": {"notes": ["Half of λ_tr comes from phonons under 3.0 meV. Phonons this soft may be real, or too soft. In our test, r²SCAN gave Cd such phonons, and two to three times its measured resistivity.", "In μΩ cm, the resistivity is 1207 times the transport coupling, λ_tr, over the square of the plasma energy in eV, times 1.00 for how fully 300 K excites the phonons, and times 0.84 for the rest: the current favours the states that scatter least, and the bands change within kT of the Fermi level. The rise with temperature and the value at 77 K are by Ziman's formula, which at 77 K lay 10 to 80% above the full Boltzmann equation in our tests.", "The mean free path is so short that a real crystal's resistivity would begin to saturate, below the value given. The wire is a square one along an edge of the cubic cell, whose walls scatter every electron diffusely. Wires in other directions may differ: in our two tests on cubic metals, they gave up to 7% more in NiAl, and about twice as much in ReO₃.", "The mean free path isn't scaled to the converged plasma energy, and its convergence with the mesh for the Fermi surface wasn't checked. With an eighth of the points on the mesh for the Fermi surface, the resistivity comes out 2% lower, and the wire's differs by 1%. The full mesh's density of states is within 3% of the converged one. There were 2 runs, in which the phonons' mesh, the k-points and the Fermi surface's mesh stood for supercells of the following widths. At 12, 35 and 117 Å, the softest phonons depended much on their interpolation, and λ was 1.98. The run at 14, 43 and 115 Å gave this result. Since another run had very soft or imaginary phonons, the crystal may be nearly unstable, and the result is rougher than usual. At q = (0.5, 0.5, 0.5) in the reciprocal axes of the cell that is given, where a distortion would double the primitive cell, the phonons are merely interpolated, so an instability there could be missed.", "Its λ is over 1.3, and one so large is often overstated. In our test, three compounds with one got about two to four times the λ that measurements give. The resistivity rises with λ. The 4f moments of Tb, which would scatter the carriers too, are left out.", "The remaining notes are on the crystal's structure and ground state.", "The crystal lies 22 meV per atom above another structure of this formula, one built by analogy with a form of TbPt₂Sn, in space group P6_3/mmc."]}, "run_times": {"this_property": ["Our DFT code, r²SCAN single point (4 atoms, 5×5×5 k-mesh): 7 s on 4 vCPUs (Intel Xeon).", "Our DFT code, r²SCAN relaxation, 2 runs (4 atoms, 3 steps): 9 s (8×8×8 k-mesh) and 21 s (14×14×14 k-mesh) on 4 vCPUs (Intel Xeon).", "Our DFT code, r²SCAN DFPT electron–phonon coupling with its ground state, Boltzmann resistivity and Eliashberg equations, 2 runs (4 atoms): 3.6 min (432 k-points, 16-point q-mesh, 16,000-point fine k- and q-mesh) and 4.6 min (9×9×9 k-mesh, 3×3×3 q-mesh, 24×24×24 fine k- and q-mesh) on 16 vCPUs.", "Together these used 2.2 vCPU-hours."]}}